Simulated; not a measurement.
{"reaction": "BiH3 → BiH2 + H", "what": "Loss of H from bismuth trihydride as a radical, in the gas", "about": "Each species is calculated as one uncharged molecule in vacuum, in its lowest form found, whatever its form in a real solid, liquid or vapour. Molecules are chosen to fill series, and some have never been made.", "series": ["Loss of H from MH3 as a radical, in the gas", "Loss of X from BiH2X as a radical, in the gas", "Loss of X from BiX3 as a radical, in the gas", "Loss of H from BiHZ2 as a radical, in the gas", "Loss of H from BiHₙ as a radical, in the gas"], "method": {"program": "The DFT code, in Gaussian basis sets, with all electrons and scalar relativity (X2C).", "structures": "Shapes, conformers and spins were searched with the learned potential OrbMol-v2. The lowest few of each spin were then relaxed in PBE0-D3(BJ), which also gave the harmonic vibrations. That used x2c-TZVPPall on C and H, and the energies' basis on other atoms.", "energies": "Single points on those structures, each with a search for lower electronic states, in x2c-TZVPPall (quadruple zeta from K on) with added diffuse functions, and with no counterpoise correction. Open shells are unrestricted, and so is a singlet where that lowers it. Each species has the spin that is lowest in ωB97M-V, which is the main method. ωB97M(2) is a double hybrid.", "CCSD(T)": "On restricted Hartree–Fock orbitals, in x2c-TZVPPall, plus MP2's change on going to x2c-QZVPPall with added diffuse functions. Hf to Hg instead have cc-pwCVTZ-PP and cc-pwCVQZ-PP, with core potentials. The valence is correlated, with any shells just under it, and the rest is frozen. It isn't extrapolated to a complete basis.", "thermal_terms": "An ideal gas at 1 bar, of rigid rotors with PBE0-D3(BJ)'s unscaled harmonic vibrations. The entropy of modes under about 100 cm⁻¹ is damped by Grimme's formula. Only one conformer counts, so entropies and free energies of floppy molecules are rough. All the methods share these terms, and the spin–orbit shift.", "charges_and_bond_orders": "Intrinsic charges and spin populations come from the DFT code's own form of intrinsic atomic orbitals, and bond orders are Wiberg–Mayer indices in similar orbitals.", "spin_orbit_coupling": "Its shift is that of self-consistent two-component PBE0, in a triple-zeta basis with spin–orbit core potentials on heavy atoms. A light degenerate radical has its first-order lowering instead, and a free F, Cl or Br atom has its hydride's shift plus that lowering (an atom's from the DFT code's built-in PBE atom)."}, "check_against_measurements": "This reaction counts as unchecked, as the check had too few cases like it. On 36 measured main-group bond enthalpies (nearly all to H, halogens or alkyls, and none of them to Ga or In), ωB97M-V is off by a mean of 10 kJ/mol (3.1%), and passes the marks that were set beforehand.", "check_of_the_search": "Of 139 random reactions that were searched again, with 2.5 times the effort and other random starts, 0 of 263 species and 2 of 32 saddles came out over 4 kJ/mol lower. The largest fall in a barrier was 41 kJ/mol (13%). The reaction enthalpies moved by a mean of 0.1 kJ/mol (0.04%). That leaves out 1 whose repeat hadn't ended.", "products_less_reactants": {"enthalpy_at_298_K_kJ_per_mol": {"ωB97M-V": 243.2, "PBE0-D3(BJ)": 238.8, "r²SCAN-D4": 240.0, "ωB97M(2)": 245.0, "CCSD(T)": 246.1}, "agreement": "The 5 values agree on its sign. They span 7 kJ/mol, or 3% of ωB97M-V's.", "its_parts_kJ_per_mol": {"ωB97M-V electronic energy": 266.2, "spin–orbit shift": -8.5, "PBE0-D3(BJ) zero-point energy": -20.3, "heating to 298 K": 5.7}, "PBE0-D3(BJ)_entropy_at_298_K_J_per_mol_K": 116, "ωB97M-V_Gibbs_energy_at_1_bar_kJ_per_mol": {"298 K": 209, "500 K": 184, "700 K": 160}, "D3(BJ)_dispersion's_part_of_PBE0's_value_kJ_per_mol": 1.4}, "the_broken_bond_in_PBE0-D3(BJ)": {"ligand": "H", "distances_Å": {"Bi–H": 1.785}, "bond_order": 0.99, "relaxed_force_constant_N_per_m": 199, "ligand's_intrinsic_charge_e": -0.1, "ligand's_Bader_charge_e": -0.28, "electronic_energy_to_part_the_unrelaxed_fragments_kJ_per_mol": 261, "their_relaxation_afterwards_kJ_per_mol": {"the rest": 0, "the ligand": 0}}, "ceilings_on_the_rate": {"method": "A rough ceiling, as no path was searched: the equilibrium constant, times the rate at which the two products would rejoin if every collision of hard spheres 5 Å across did so, and at most kT/h. A barrier to rejoining, a change of spin or the need to line up makes the real rate lower, perhaps by powers of ten. It's the forward rate alone, in the high-pressure limit, so a small molecule at a reactor's pressure can be far slower, and a surface far faster. The rates aren't checked against measurements, and an error of 10 kJ/mol changes one 8-fold at 300 °C. The methods share their entropies, whose error can be tenfold too, and isn't in the spread.", "200 °C": {"log10_of_the_rate_per_s": {"ωB97M-V": -10.1, "PBE0-D3(BJ)": -9.7, "r²SCAN-D4": -9.8, "ωB97M(2)": -10.3, "CCSD(T)": -10.5}, "spread_across_methods_in_powers_of_ten": 0.8, "in_ωB97M-V": {"set_by": "the products' parting", "ΔH_kJ_per_mol": 245, "log10_of_the_prefactor_of_exp(−ΔH/RT)_per_s": 16.9}}, "300 °C": {"log10_of_the_rate_per_s": {"ωB97M-V": -5.5, "PBE0-D3(BJ)": -5.1, "r²SCAN-D4": -5.2, "ωB97M(2)": -5.6, "CCSD(T)": -5.7}, "spread_across_methods_in_powers_of_ten": 0.7, "in_ωB97M-V": {"set_by": "the products' parting", "ΔH_kJ_per_mol": 246, "log10_of_the_prefactor_of_exp(−ΔH/RT)_per_s": 17.0}}, "400 °C": {"log10_of_the_rate_per_s": {"ωB97M-V": -2.2, "PBE0-D3(BJ)": -1.8, "r²SCAN-D4": -1.9, "ωB97M(2)": -2.3, "CCSD(T)": -2.4}, "spread_across_methods_in_powers_of_ten": 0.6, "in_ωB97M-V": {"set_by": "the products' parting", "ΔH_kJ_per_mol": 247, "log10_of_the_prefactor_of_exp(−ΔH/RT)_per_s": 17.0}}}, "species": [{"species": "BiH3", "name": "bismuth trihydride", "formula": "H3Bi", "spin": "singlet", "starts_relaxed": {"by the learned potential": 16, "by DFT, until clearly higher": 3}, "in_PBE0-D3(BJ)": {"bonds_to_the_centre": [{"ligand": "H", "count": 3, "distances_Å": {"Bi–H": 1.785}, "bond_order": 0.99, "relaxed_force_constant_N_per_m": 199, "ligand's_intrinsic_charge_e": -0.1}], "angles_degrees": {"H–Bi–H": [90]}, "centre's_charge_e": {"intrinsic": 0.28, "Bader": 0.84}, "dipole_moment_D": 1.04, "highest_filled_level_eV": -7.7, "orbital_gap_eV": 7.14, "zero_point_energy_kJ_per_mol": 46.7, "entropy_at_298_K_J_per_mol_K": 241, "strongest_harmonic_infrared_bands_[cm⁻¹,km/mol]": [[755, 44], [775, 25], [1829, 207], [1839, 478]], "atoms_Å": "Bi 0.000 0.000 0.000; H 1.540 -0.833 -0.344; H 0.886 1.495 0.410; H 0.079 -0.530 1.702"}}, {"species": "BiH2", "name": "bismuth dihydride", "formula": "H2Bi", "spin": "doublet", "⟨S²⟩_in_ωB97M-V": 0.753, "starts_relaxed": {"by the learned potential": 8, "by DFT, until clearly higher": 3}, "in_PBE0-D3(BJ)": {"bonds_to_the_centre": [{"ligand": "H", "count": 2, "distances_Å": {"Bi–H": 1.788}, "bond_order": 0.99, "relaxed_force_constant_N_per_m": 197, "ligand's_intrinsic_charge_e": -0.09}], "angles_degrees": {"H–Bi–H": [90]}, "centre's_charge_e": {"intrinsic": 0.19, "Bader": 0.57}, "centre's_intrinsic_spin_population": 1.06, "dipole_moment_D": 0.89, "highest_filled_level_eV": -6.08, "orbital_gap_eV": 3.09, "zero_point_energy_kJ_per_mol": 26.5, "entropy_at_298_K_J_per_mol_K": 243, "strongest_harmonic_infrared_bands_[cm⁻¹,km/mol]": [[773, 23], [1827, 461]], "atoms_Å": "Bi 0.000 0.000 0.000; H -1.733 -0.134 -0.418; H 0.311 -1.560 -0.816"}}, {"species": "H", "name": "hydrogen atom", "formula": "H", "smiles": "[H]", "spin": "doublet", "⟨S²⟩_in_ωB97M-V": 0.75}], "run_times": ["search over shapes, conformers and spins, with the learned potential OrbMol-v2, 2 runs (3 to 4 atoms): 12 to 15 s each on 4 vCPUs (AMD EPYC).", "PBE0-D3(BJ) relaxations and vibrations, in the DFT code, 3 runs (1 to 4 atoms): 4 to 92 s each on 4 vCPUs (AMD EPYC, Intel Xeon).", "single points in four functionals, with PBE0's charges and bond orders, in the DFT code, 3 runs (1 to 4 atoms): 7 to 35 s each on 4 vCPUs (AMD EPYC, Intel Xeon).", "PBE0 single points without and with spin–orbit coupling, in the DFT code, 3 runs (1 to 4 atoms): 3 to 5 s each on 4 vCPUs (AMD EPYC).", "CCSD(T) in a triple-zeta basis, and MP2 in a quadruple-zeta one, in the DFT code (4 atoms): 10 s on 8 vCPUs (AMD EPYC).", "CCSD(T) in a triple-zeta basis, and MP2 in a quadruple-zeta one, in the DFT code, 2 runs (1 to 3 atoms): 2 to 8 s each on 4 vCPUs (AMD EPYC).", "PBE0-D3(BJ) single points of the two unrelaxed fragments, in the DFT code (3 atoms): 6 s on 4 vCPUs (AMD EPYC)."]}